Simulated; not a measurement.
{"guest": "F", "face": "Pt(111)", "about": "F on the face and between the atoms under it. That bears on whether it gathers at the face of a growing film of Pt, or is buried in it.", "coverage": "5 F atoms in the cell, or 10.6 on each nm². One goes under the face while the others stay on their sites.", "method": "Plane-wave PAW DFT in VASP 6.6.1, with its usual datasets at 450 eV. rev-vdW-DF2 made the structures, from the proposals of the learned potential PET-MAD. RPBE, BEEF-vdW and r²SCAN+rVV10 are single points on those, with all lengths scaled to each one's own lattice. The face is an ideal one, in a small cell with no other defect, and energies are electronic unless they say otherwise. The slab is Pt42, 11.4 Å thick with its lowest 14 atoms held, in a cell of 0.47 nm² by 24.9 Å. Its k-mesh is 3×3 for structures and 5×5 for energies, which are extrapolated from a Gaussian smearing of 0.2 eV, and have a dipole correction. The slab's runs have no spin, and each state was tested for a magnet from one start in rev-vdW-DF2. Against rev-vdW-DF2's, lengths are +1.0% in RPBE, +1.1% in BEEF-vdW, -0.4% in r²SCAN+rVV10. A depth is measured from the surface that a ball of radius 4 Å traces as it rolls over the film's nuclei. An atom is on the face where that is negative, shallow down to 2.15 Å, and deep from there to 4.3 Å.", "search": "PET-MAD relaxed 64 layers on the lone atom's sites, and DFT 3 of them. The layer is the lowest whose atoms all stay apart and on the face. The atom that goes under is PET-MAD's most weakly bound, among those whose removal moves no other by over 0.9 Å, if there are any. PET-MAD relaxed 246 starts of that atom, on the face and under it, and found 8 minima that leave the other atoms on their sites. DFT relaxed the lowest few of each zone. A zone's state is the lowest that ended there. Any structure in which whole planes of the film had slid was set aside, even if lower, since these values are for the unfaulted film.", "known_errors": ["Our check against measurements, mostly quoted ones, had only lone atoms in pure metals, with no halogen and only two on a lattice site. It added the interstitials' zero-point energies. For the deepest H's energy against the enthalpy of solution in the bulk, in 14 cases (H), rev-vdW-DF2 was off by a mean 0.11 eV (24% of their mean size), and by 21% in the changes between them, which met our mark. The first figure is 42% in RPBE, 52% in BEEF-vdW and 23% in r²SCAN+rVV10. For the face's state against the deepest, beside the enthalpy of segregation, in 15 cases (C, S, Si and H), rev-vdW-DF2 was off by a mean 0.29 eV (23% of their mean size), and by 56% in the changes between them, which missed our mark. The first figure is 25% in RPBE, 25% in BEEF-vdW and 30% in r²SCAN+rVV10. Those on a lattice site were off by 0.70 eV (50%) and 0.75 eV (79%), against measurements that we had marked beforehand as weak.", "In random samples, the differences between a case's states and tops moved by a mean 0.01 eV (1% of their mean size) and at most 0.10 eV, in 174 cases, with two more k-points each way in rev-vdW-DF2. Lone atoms' formation energies then moved by a mean 0.01 eV (1% of their mean size) and at most 0.14 eV, in 171 cases. The Bader charges' grid wasn't tested.", "Our DFT code, a second code with its own datasets, differed on the energies between states and tops by a mean 0.02 eV (1% of their mean size) and at most 0.14 eV, in 122 cases, and in r²SCAN+rVV10 by a mean 0.02 eV (1% of their mean size) and at most 0.15 eV, in 122 cases. It didn't repeat the formation energies.", "On lattice sites, a larger slab moved those differences in rev-vdW-DF2 by a mean 0.11 eV (13% of their mean size) and at most 0.53 eV, in 18 cases, and the formation energies by a mean 0.09 eV (5% of their mean size) and at most 0.59 eV, in 20 cases.", "Between the atoms, a larger slab moved those differences in rev-vdW-DF2 by a mean 0.08 eV (4% of their mean size) and at most 0.37 eV, in 9 cases, and the formation energies by a mean 0.05 eV (4% of their mean size) and at most 0.20 eV, in 9 cases.", "With three times the starts, on the same potential, 1 of 119 states and 1 of 15 tops were new or over 0.05 eV lower."], "states": {"on the face": {"mean_formation_energy_eV": {"from": "HF less ½ H2, in the gas", "rev-vdW-DF2": 0.84, "RPBE": 1.11, "BEEF-vdW": 0.9, "r²SCAN+rVV10": 0.77, "range": "0.34 eV, 38% of their mean size", "signs": "agree"}, "in_rev-vdW-DF2": {"depth_Å": -1.88, "height_over_the_clean_face's_outermost_atoms_Å": 1.49, "nearest_neighbours_Å": {"Pt": [2.26, 2.28, 2.3]}, "nearest_other_guest_Å": 2.95, "bader_charge_e": -0.49, "largest_move_of_a_film_atom_Å": 0.09, "strain_energy_of_the_film_without_its_guests_on_the_structures_mesh_eV": 0.2, "wavenumbers_cm-1": "87 102 343", "it_and_its_neighbours_Å": "F 0.00 0.00 1.49; Pt 1.08 1.22 -0.07; Pt -1.63 0.29 -0.07; Pt 0.54 -1.60 -0.07; F -0.91 2.78 1.92; F 2.87 -0.64 1.92; F -3.69 2.11 2.00; F -1.96 -2.20 1.92"}}, "shallow": "No minimum was found that leaves the other atoms on their sites. DFT's starts there ended 2 with one of the film's atoms moved by over 1.5 Å. The lowest structure at that depth, with one of the film's atoms moved by over 1.5 Å, lies +2.13 eV from the state on the face, in rev-vdW-DF2 on the structures' mesh.", "deep": "No minimum was found that leaves the other atoms on their sites. DFT's starts there ended 2 with one of the film's atoms moved by over 1.5 Å. The lowest structure at that depth, with one of the film's atoms moved by over 1.5 Å, lies +2.01 eV from the state on the face, in rev-vdW-DF2 on the structures' mesh."}, "run_times": ["rev-vdW-DF2 single points on a crystal at several volumes in VASP (1 atoms): 353 s on 16 vCPUs (Intel Xeon).", "RPBE single points on a crystal at several volumes in VASP (1 atoms): 21 s on 16 vCPUs (AMD EPYC).", "BEEF-vdW single points on a crystal at several volumes in VASP (1 atoms): 467 s on 16 vCPUs (AMD EPYC).", "r²SCAN+rVV10 single points on a crystal at several volumes in VASP (1 atoms): 132 s on 16 vCPUs (AMD EPYC).", "a search with the learned potential PET-MAD, 6 runs (42 to 47 atoms): 36 to 743 s each on 16 vCPUs (AMD EPYC, Intel Xeon).", "rev-vdW-DF2 relaxation of a slab in VASP, with the learned potential PET-MAD choosing the steps, 13 runs (42 to 47 atoms): 363 to 3,035 s each on 16 vCPUs (AMD EPYC, Intel Xeon).", "rev-vdW-DF2 single point on a slab in VASP, with Bader's charges by critic2, 4 runs (42 to 47 atoms): 383 to 755 s each on 16 vCPUs (AMD EPYC, Intel Xeon).", "RPBE, BEEF-vdW and r²SCAN+rVV10 single points on a slab in VASP, 2 runs (42 to 47 atoms): 2,593 to 3,527 s each on 16 vCPUs (AMD EPYC, Intel Xeon).", "rev-vdW-DF2 test for spin in VASP (42 atoms): 726 s on 16 vCPUs (Intel Xeon).", "rev-vdW-DF2 test for spin, force constants of a guest, and single point without it in VASP (47 atoms): 1,558 s on 16 vCPUs (AMD EPYC).", "rev-vdW-DF2 relaxation of a molecule, and its single points in four functionals, in VASP, 2 runs (2 atoms): 132 to 278 s each on 16 vCPUs (AMD EPYC, Intel Xeon)."]}